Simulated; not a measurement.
{"formula": "Nb3AuN", "space_group": "Cmcm", "property": "Mössbauer parameters", "of": {"nucleus": "197Au"}, "method": {"name": "r²SCAN", "program": "dft", "known_error": "Those of linear gold(I) were 11 to 38% too small, and those of square-planar gold(III) up to 1.9 mm/s off, most of all where the measured one is near zero."}, "notes": ["Spin–orbit coupling is left out, which can move the gradients at and beside Au. In our tests it moved some heavy elements' by next to nothing, and Bi's in Bi₂Se₃ by over half.", "The line was fitted to shifts from −1.47 to +2.45 mm/s, so one outside that range may be further off."], "values": {"sites": {"Au": {"isomer_shift_mm_per_s": null, "quadrupole_splitting_mm_per_s": 3.35, "Vzz_1e21_V_per_m2": 30.6, "asymmetry": 0.45, "Vzz_axis": "along a"}}}, "structure": {"cell": {"a": 3.192, "b": 10.945, "c": 8.769}, "sites": [["Nb", "4c", 0, 0.0305, 0.25], ["Nb", "8f", 0, 0.375, 0.033], ["Au", "4c", 0, 0.751, 0.25], ["N", "4a", 0, 0, 0]], "relaxed_in": "r²SCAN", "starting_structure": "a calculated one from the Alexandria database"}, "ground_state": {"method": "r²SCAN", "program": "dft", "energy_above_hull_meV_per_atom": 56, "magnetic_order": "none"}, "notes_on_the_results": {"notes": ["The parameters are for atoms at rest. Velocities are for the γ ray of 77.3 keV. The splitting has the sign of eQVzz, for the ground level's tabulated quadrupole moment Q of +547 mb (Stone, IAEA, INDC(NDS)-0833, 2021).", "At Au the isomer shift comes out as +5.21 mm/s.", "By Löwdin's projections in the DFT code, Au's d orbitals hold 9.46 electrons, and dxy + dx²−y² − (dxz + dyz)/2 − dz² is −0.07, with z along the axis of Vzz. These counts move charge from anions to cations, so they compare only between sites with like neighbours, and to about 0.03 electron. A positive imbalance makes Vzz more positive, but uneven p orbitals, which aren't counted, often outweigh it.", "The isomer shift is against a source in Pt, from the density at the nucleus by a straight line that is fitted to the measured shifts of 12 sites. It misses those by nearly a fifth of their range, so the shift isn't given as a value."]}, "run_times": {"this_property": ["r²SCAN single point with electric field gradients (10 atoms, 2,880 k-points): 3.1 min on 4 vCPUs (Intel Xeon).", "r²SCAN single point with electric field gradients on a coarser k-mesh as a check (10 atoms, 1,280 k-points): 87 s on 4 vCPUs (Intel Xeon).", "r²SCAN single point (10 atoms, 648 k-points): 39 s on 4 vCPUs (Intel Xeon).", "Together these used 21 vCPU-minutes."]}}